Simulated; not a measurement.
{"formula": "BaMg5Bi4", "space_group": "P-3m1", "property": "surface energy and band edges", "of": {"face": "(1 0 -1 2)", "termination": "Mg, with Mg at 0.25 Å and Bi at 0.73 Å beneath it as cut"}, "method": {"name": "r²SCAN+rVV10 on a slab, with HSE06 for the band edges that are marked so", "program": "dft", "known_error": "In our tests on ten faces, ionisation energies were on average 0.4 eV off in HSE06 and 0.8 in r²SCAN, and up to 1.1 and 1.7 too low (MgO), and seven faces' affinities 0.3 and 0.4 eV off on average, and up to 0.9 and 1.2; the surface energy is untested."}, "notes": ["The cut breaks 7.1 Mg–Bi (2.92 to 3.19 Å) and 2.4 Ba–Bi (3.53 Å) bonds per nm², besides 2.4 Mg–Mg (3.37 Å) contacts, for the two new faces together.", "The slab is bare and stoichiometric. A learned potential (PET-OMat) chose its cut and starting positions, from which r²SCAN+rVV10 relaxed it, with its middle held. A reconstruction may have been missed.", "The remaining notes are on the crystal's structure and ground state.", "Without spin–orbit coupling, the gap in r²SCAN+rVV10 of a compound of Pb, Bi or Po can be far wider than the real one, as it is in PbTe and Bi₂Te₃.", "With spin–orbit coupling a gap in r²SCAN+rVV10 is usually too narrow, so it needn't be nearer the real one than the gap without."], "caution": "Some of these results are doubtful; see the notes after them.", "structure": {"cell": {"a": 4.756, "c": 15.643}, "sites": [["Ba", "1a", 0, 0, 0], ["Mg", "1b", 0, 0, 0.5], ["Mg", "2d", "1/3", "2/3", 0.2048], ["Mg", "2d", "1/3", "2/3", 0.67], ["Bi", "2d", "1/3", "2/3", 0.3962], ["Bi", "2d", "1/3", "2/3", 0.8581]], "relaxed_in": "r²SCAN+rVV10", "starting_structure": "a calculated one, made by putting other elements into a structure from the Materials Project or the Crystallography Open Database and relaxing it with the learned potential PET-OMat", "slab": {"atoms": 50, "thickness_A": 18.2, "surface_cell": {"a": 4.76, "b": 17.68, "gamma": 90.0}}}, "values": {"surface_energy_J_per_m2": 0.46, "ionisation_energy_eV": 3.73, "electron_affinity_eV": 3.17, "ionisation_energy_hse06_eV": 3.76, "electron_affinity_hse06_eV": 3.18, "gap_at_face_eV": 0.55, "tensile_surface_stress_averaged_over_directions_N_per_m": 0.4, "outer_atoms_move_out_from_slab_middle_A": {"Mg": -0.43}}, "ground_state": {"method": "r²SCAN+rVV10", "program": "dft", "energy_above_hull_meV_per_atom": 7, "magnetic_order": "none"}, "notes_on_the_results": {"notes": ["The values leave out spin–orbit coupling, which takes the crystal's gap from 0.55 to 0.00 eV, and can move both band edges. If it inverts the bands, the real face may have states that cross the gap."]}, "run_times": {"this_property": ["The learned potential PET-OMat, first guess at the structure, which DFT may not use (10 atoms): 6 s on 4 vCPUs (Intel Xeon).", "The learned potential PET-OMat, screening and relaxations of candidate slabs, 3 runs (at most 128 atoms): from 53 s (1 face) to 4.9 min (13 faces) on 16 vCPUs, summing to 7.3 min.", "r²SCAN+rVV10 relaxation in a fixed cell, 6 runs (cell with vacuum): from 16 s (20 atoms, 15 k-points, 6 steps) to 80 s (50 atoms, 10 k-points, 5 steps) on 16 vCPUs, summing to 4.3 min.", "r²SCAN+rVV10 single point, 5 runs: from 29 s (20 atoms, 24 k-points, cell with vacuum) to 60 s (20 atoms, 8 k-points, cell with vacuum) on 4 vCPUs, summing to 3.5 min.", "r²SCAN+rVV10 single point, 6 runs: from 8 s (20 atoms, 72 k-points) to 65 s (50 atoms, 12 k-points, cell with vacuum) on 16 vCPUs, summing to 4.1 min.", "r²SCAN+rVV10 single point with band energies, 3 runs (cell with vacuum): from 47 s to 2.9 min (both of those: 50 atoms, 12 k-points, bands at 18 k-points) on 16 vCPUs, summing to 4.5 min.", "r²SCAN+rVV10 single point with band energies (10 atoms, 72 k-points, bands at 1 k-point): 12 s on 4 vCPUs (Intel Xeon).", "HSE06 single point with band energies (10 atoms, 72 k-points, bands at 1 k-point): 29 s on 16 vCPUs (AMD EPYC).", "HSE06 single point, 2 runs (cell with vacuum): 27 s (20 atoms, 8 k-points) and 2.6 min (30 atoms, 4 k-points) on 16 vCPUs.", "Together these used 6.6 vCPU-hours.", "These runs were for 3 cuts of its faces together."]}}